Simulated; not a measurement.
{"formula": "Ni3Ir", "space_group": "Imm2", "property": "electric field gradients and quadrupole couplings", "method": {"name": "r²SCAN", "program": "our DFT code", "known_error": "These runs use our DFT code's usual PAW data, as the ground state did."}, "notes": ["The gradients are for atoms at rest. Vzz is the tensor's principal value of largest size. A coupling is the size of eQVzz/h, for the isotope's tabulated quadrupole moment Q (Stone, IAEA, INDC(NDS)-0833, 2021). A site's number counts its element's sites in the structure's order.", "Spin–orbit coupling is left out, which can move the gradients at and beside Ir. In our tests it moved some heavy elements' by next to nothing, and Bi's in Bi₂Se₃ by over half.", "The gradients are those of the magnetic state, whose order, uneven filling of the orbitals or slight distortion can give a site a gradient or an asymmetry that the structure's symmetry forbids. Where it makes a site's atoms differ, the largest is given. An NQR line leaves out the hyperfine field of that order, which would split it.", "The remaining notes are on the crystal's structure and ground state.", "r²SCAN can give a metal moments that are too large, or that the real one lacks, and can choose the wrong order."], "caution": "Some of these results are doubtful; see the notes after them.", "structure": {"cell": {"a": 2.59, "b": 8.237, "c": 4.368}, "sites": [["Ni", "2a", 0, 0, 0], ["Ni", "4d", 0, 0.2517, 0.3409], ["Ir", "2b", 0, 0.5, 0.9973]], "relaxed_in": "r²SCAN", "starting_structure": "a calculated one from the Alexandria database"}, "values": {"sites": {"Ni1": {"Vzz_1e21_V_per_m2": -0.37, "asymmetry": 0.41, "isotope": "61Ni", "quadrupole_coupling_size_MHz": 1.44, "highest_NQR_line_MHz": 0.738}, "Ni2": {"Vzz_1e21_V_per_m2": -1.5, "asymmetry": 0.41, "isotope": "61Ni", "quadrupole_coupling_size_MHz": 5.89, "highest_NQR_line_MHz": 3.02}, "Ir": {"Vzz_1e21_V_per_m2": -4.36, "asymmetry": 0.92, "Vzz_axis": "along a (towards a neighbouring Ir)", "isotope": "191Ir", "quadrupole_coupling_size_MHz": 86.0, "highest_NQR_line_MHz": 48.7}}}, "ground_state": {"method": "r²SCAN", "program": "our DFT code", "energy_above_hull_meV_per_atom": 48, "magnetic_order": "ferromagnetic"}, "notes_on_the_results": {"notes": ["By Löwdin's projections in our DFT code, Ir's d orbitals hold 8.03 electrons, and dxy + dx²−y² − (dxz + dyz)/2 − dz² is +0.14, with z along the axis of Vzz. These counts move charge from anions to cations, so they compare only between sites with like neighbours, and to about 0.03 electron. A positive imbalance makes Vzz more positive, but uneven p orbitals, which aren't counted, often outweigh it.", "The gradient at Ir is less sure than the known error says.", "The gradient at Ni1 and Ni2 is less sure than the known error says. In our repeats of gradients over 0.3 × 10²¹ V/m² that passed our other checks, our DFT code's and VASP's sizes differed by over a quarter at 17 of 48 sites of Ni, against 4% of the sites of most other elements.", "At Ni1 and Ni2, a coarser mesh of k-points may change the gradient by up to a quarter, or by 0.04 × 10²¹ V/m² where it is small.", "Where the asymmetry is near 1, Vzz's sign and axis say little.", "The remaining notes are on the crystal's structure and ground state.", "Another structure of this formula, one from Alexandria in space group Pnma, lies 34 meV per atom below the crystal."]}, "run_times": {"this_property": ["Our DFT code, r²SCAN single point with electric field gradients (4 atoms, 21,952 k-points, spin-polarised): 3.9 min on 16 vCPUs (Intel Xeon).", "Our DFT code, r²SCAN single point with electric field gradients on a coarser k-mesh as a check (4 atoms, 8,640 k-points, spin-polarised): 74 s on 16 vCPUs (Intel Xeon).", "Our DFT code, r²SCAN single point (4 atoms, 5,184 k-points, spin-polarised): 2.2 min on 16 vCPUs (Intel Xeon).", "Together these used 2.0 vCPU-hours."]}}